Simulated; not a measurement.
{"formula": "CsCuAlF6", "space_group": "Pnma", "property": "refractive index and optical absorption", "method": {"name": "r²SCAN by independent particles, moved to HSE06's gap, without excitons, local fields, phonons or spin–orbit coupling", "program": "dft", "known_error": "We have no test on magnets, and in our tests on 54 other crystals with direct gaps over 1.2 eV, it missed the refractive index measured below the gap by 3% on average."}, "notes": ["The onsets share the error of HSE06's gap. In our tests on 44 magnetic insulators of 3d metals, HSE06 missed the measured gap, mostly an edge of absorption, by 0.7 eV on average, and was usually too wide.", "Coordinates of k are in the reciprocal axes of the conventional cell.", "The remaining notes are on the crystal's structure and ground state.", "r²SCAN can choose the wrong magnetic order, or give one to a crystal that really has none."], "caution": "Some of these results are doubtful; see the notes after them.", "values": {"refractive_index_at_long_wavelengths": 1.45, "electronic_permittivity": 2.11, "refractive_index_at_589_nm": 1.46, "refractive_index_at_589_nm_by_polarisation": {"along a": 1.49, "along b": 1.44, "along c": 1.45}, "birefringence_at_long_wavelengths": 0.038, "birefringence_at_589_nm": 0.042, "abbe_number": 89, "onset_of_direct_absorption_at_1_per_μm_eV": 4.67, "onset_above_band_gap_eV": 0.09, "onset_of_direct_absorption_at_10_per_μm_eV": 6.23, "direct_absorption_at_589_nm_per_μm": 0, "efficiency_of_an_ideal_solar_cell_0.5_μm_thick_by_direct_absorption_percent": 0.0}, "structure": {"cell": {"a": 6.987, "b": 7.144, "c": 10.174}, "sites": [["Cs", "4c", 0.0111, 0.25, 0.3711], ["Cu", "4c", 0.2212, 0.25, 0.7434], ["Al", "4a", 0, 0, 0], ["F", "4c", 0.0357, 0.25, 0.0379], ["F", "4c", 0.467, 0.25, 0.8214], ["F", "8d", 0.1504, 0.0204, 0.8578], ["F", "8d", 0.2065, 0.5529, 0.0976]], "relaxed_in": "r²SCAN", "starting_structure": "a calculated one from the Materials Project"}, "ground_state": {"method": "r²SCAN", "program": "dft", "energy_above_hull_meV_per_atom": 0, "magnetic_order": "antiferromagnetic"}, "notes_on_the_results": {"notes": ["Every transition is moved up by 3.41 eV, which makes the least direct gap 4.58 eV, as in HSE06. That is also its band gap.", "The transition across r²SCAN's least direct gap, at the zone-boundary point k = (0.5, 0, 0), is forbidden or nearly so: its Kane energy 2|p|²/m is under 0.01 eV. No transition at that point up to 3.0 eV higher has a mean Kane energy of 1 eV.", "Some polarisation reaches 1 per μm at 4.67 eV, and each has done so by 6.08 eV. But they don't all reach it at once until 7.40 eV. By axis, it is first reached at 6.08 eV along a, 4.67 eV along b and 4.67 eV along c.", "Up to 12 eV, the mean ε₂, smoothed, has peaks of 0.62 at 6.7 eV and 0.50 at 7.9 eV.", "The shift exceeds the gap that it corrects, so the strength of the absorption near the edge is uncertain. Where that absorption is strong, the index is uncertain too, even at long wavelengths. In a magnet one shift for all transitions is crude, and those within an ion's own shell, which colour many such crystals, are missing.", "The remaining notes are on the crystal's structure and ground state.", "Without a U, the gap in r²SCAN of a compound with moments on an open d shell can be several times too narrow."]}, "run_times": {"this_property": ["HSE06 single point with band energies (36 atoms, 18 k-points, bands at 6 k-points, spin-polarised): 3.1 min on 16 vCPUs (AMD EPYC).", "r²SCAN single point with independent-particle optics, 2 runs (36 atoms, 72 k-points, spin-polarised): 2.5 min (1 k-point for the optics, 46 empty bands) and 33 min (108 empty bands) on 16 vCPUs (AMD EPYC).", "Together these used 10 vCPU-hours."]}}